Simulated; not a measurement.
{"title": "A matched pair for the selective deposition of Ru: Ru(tmm)(CO)₃, with MeSH as the inhibitor, on TiN(100) and on SiO₂", "precursor": "Ru(tmm)(CO)₃ [tricarbonyl(trimethylenemethane)ruthenium]", "inhibitor": "MeSH [methanethiol]", "co-reactant": "H₂ [hydrogen]", "series": ["Selective deposition: each precursor, after MeSH [methanethiol], on two surfaces. The first is bare TiN(100), and the second is amorphous SiO₂ with 4.1 OH per nm²", "Selective deposition: Ru(tmm)(CO)₃ [tricarbonyl(trimethylenemethane)ruthenium], after each inhibitor, on two surfaces. The first is bare TiN(100), and the second is amorphous SiO₂ with 4.1 OH per nm²"], "method": "Plane-wave PAW DFT, on periodic slabs. Learned potentials quenched any glass and proposed the poses and paths, and r²SCAN+rVV10 refined the lowest, so it gives the structures, bond lengths and charges. The other functionals' energies are single points on those structures, with hybrids only where the slab has a gap. A lower pose or path may exist, and only a few sorts of first reaction were searched. On a layer those were up to three sorts at what is left of the surface, and one attack on the inhibitor.", "known_errors": "Such calculations failed our test of whether they predict a measured selectivity. A kinetic rule, which we fixed beforehand, turned their energies into a call of growth on one surface, on the other, or with no selectivity. It was right for 22 of 50 published cases (44%), where always saying “no selectivity” is right for 25. Of the 25 selective cases it got 6 and had 3 backwards, and it called 9 of the other 25 selective. Where all the functionals agreed it was right for 19 of 38. On 24 further cases it got 11, as does that same guess. This tests the slabs, the energies and that rule together, and says nothing of any one energy's accuracy. The simpler comparisons of rates that are given here weren't tested themselves, and neither they nor the methods' agreement should be read as a forecast of whether or where a film grows. Each surface is one small, ideal patch, which is taken to stay as it is. A rate is that of the most reactive site that was found, however scarce, so a face with few such sites can seem as reactive as one with many. Steps, grain boundaries, dirt, later reactions, the precursor's decomposition in the gas and the growth of nuclei are left out, so a ratio of first steps' rates isn't a film's selectivity. This method's transition states missed our check against measurements: r²SCAN+rVV10 put 18 of 19, mostly of small molecules on silicon and metals, lower against the gas than experiments do, and was off by 0.38 eV on average (76% of their mean size, or 3.7 decades in a rate at 250 °C), and rev-vdW-DF2 by 0.30 eV (59%). A second check judged r²SCAN+rVV10's mean errors by pass marks that we fixed beforehand. Its measurements are mostly of small molecules, and its desorptions mostly of weakly bound ones, near 200 K. The 55 free-energy barriers to desorption from metals were 22% off, mostly too high, which passes, but is no better than guessing one value for all (rev-vdW-DF2 was 30% off, mostly too low, and misses). Without Au and Ag r²SCAN+rVV10's error is 32%, which would miss. The 31 on bare oxides and graphite were 18% off, which passes (rev-vdW-DF2 was 29% off, and misses). The 20 prefactors of desorption were 1.5 decades off, mostly too high, which only just passes, but is no better than guessing one value for all. The 16 free-energy barriers to a first reaction on metals were 26% off, mostly too low, which misses (rev-vdW-DF2 was 26% off, mostly too low, and misses). The 14 free-energy barriers to a layer's decomposition on metals were 51% off, mostly too high, which misses, and is no better than guessing one value for all (rev-vdW-DF2 was 50% off, and misses). The worst was four times too high, in a perfect layer that left its fragments no free site, and 3 more layers gave no value. The 10 chances that a precursor reacts at a collision were 4.2 decades off, too high in 8, which misses, and is no better than guessing one value for all (rev-vdW-DF2 was 4.0 decades off, too high in 8, and misses). About half of those references are our estimates from the dose that saturates a face, whereas the calculation is for its best site. The 12 chances that H₂ or CH₄ reacts at a collision with a metal were 1.6 decades off, too high in 12, which passes (rev-vdW-DF2 was 1.0 decades off, too high in 10, and passes). The 43 full layers' densities were 27% off, which misses. On metals the outcome was right for 42 of 43 molecules that react on heating, and 18 of 27 that leave whole, which misses. Another 5 of its slowest cases hadn't ended. No rate was checked for a precursor of Mo, Ru or Hf, on a native oxide, or for any precursor on a layer. The SiO₂ slab isn't in its lowest form. The values here count from the slab as it was prepared, unless they say otherwise.", "definitions": "Energies are electronic ones, in eV, with no zero-point term. A binding energy, a top and a reaction energy count from the surface and the molecule apart, and are negative where they lie lower. A reaction's top is its highest saddle, or what stands in for one, and its products may lie higher still. Its barrier is that top above the whole molecule's bound state, as it's given. No barrier was searched between that state and the gas or a path's start, so the desorption barrier is taken as the binding's size. A reaction's values are those of the site where its path was followed, and its product may lie lower at another. A table of the fastest reaction's rates takes each method's own fastest at each temperature. But on a layer each reaction's way in from the gas was followed too, and gives the top where it's the harder step. A layer's loss counts from the intact layer, with any co-reactant apart. It's that of one of the better-held molecules, so a weaker one may go sooner, and the last ones later. A method that has no value for it is given r²SCAN+rVV10's in the fates. Those and the uptakes are a freshly dosed layer's, before any co-reactant. A star marks what is bound to the surface, and ·H a molecule or ligand that has taken up a hydrogen.", "rates": {"about": "Rates are by transition-state theory, from each named method's energies on r²SCAN+rVV10's structures, with a value for each temperature. The spread is the range of the methods' logarithms. rev-vdW-DF2 and optB88-vdW are close kin, so their agreement shows little. Gases are ideal, with their translation, rigid rotation, symmetry number and spin. Calculated vibrations are r²SCAN+rVV10's harmonic ones, of the whole molecule and of the surface's light atoms that it engages. A small imaginary one counts as real, and any under 50 cm⁻¹ is raised to that. Estimated vibrations come from a rule of ours, which turns a gas's rigid motions into soft vibrations and is fitted to calculated ones, so their prefactors are only typical ones. On 919 calculated states, most of them outside that fit, it misses the free energy's thermal part by 12% on average (about 13-fold in a rate at 280 °C), and by far more with bulky ligands, so it's shifted to match a like calculated state where there is one. For a bulky precursor that is bonded or reacting on an insulator's layer, that shift instead comes from fits of ours to how tightly its structure is held, made on about 4,000 calculated states. With each face left out in turn, they miss those states' thermal part by 5% on average (about threefold in a rate at 250 °C). They're less sure in the most crowded states, and at a top that is no saddle. On a conductor's layer the same fits are used, and are less sure, since they were made on insulators. They're corrected there by half of their mean miss on the clean face, for that precursor or else for others. Every site is taken to cover 0.2 nm², to match the calculated one, to ignore its neighbours and to trap each molecule that strikes it while it's empty. Desorption follows from that by detailed balance. “At once” marks a constant over kT/h, about 10¹³ s⁻¹, where this theory fails and no spread is given. A reaction's rate is how fast an unreacted site is converted for good, if that were its only reaction. A product can fall back until its by-product leaves, or until a further step uses it up, which is assumed to take a second. Only the time that a site spends unreacted is counted, so a rate can exceed that step's. A layer's group that leaves as a molecule counts as lost only once it's in the gas. An H atom that splits off an arriving molecule on a metal is assumed not to return. The rate includes the wait for a molecule, so it can't exceed the collisions, and methods that all reach that limit may still differ on the barrier. Tunnelling, other conformers and a weakly bound molecule's free gliding are left out, so the spread isn't the whole error. These are single steps on an ideal face, and not rates of growth.", "celsius": [150, 250, 350], "pressures_Pa": {"precursor": 10, "inhibitor": 100, "co-reactant": 100}}, "surfaces": {"TiN(100)": {"is": "bare TiN(100)", "work_function_eV": {"r²SCAN+rVV10": 2.79}}, "SiO₂": {"is": "amorphous SiO₂ with 4.1 OH per nm²", "note": "This is one patch of 1.5 nm² of one glass, whose sites differ from each other and from other patches'. It has strained small rings, and hollows about 5 Å deep.", "its_form_here": "These are the values of another form of the surface, 0.02 eV below the prepared one in r²SCAN+rVV10, to which it relaxed once a molecule was taken off.", "slab's_band_edges_from_the_vacuum_eV": {"r²SCAN+rVV10": {"highest_filled": -7.92, "lowest_empty": -1.73}, "HSE06-D3(BJ)": {"highest_filled": -8.86, "lowest_empty": -1.55}}}}, "precursor_on_the_clean_surfaces": {"TiN(100)": {"cell": "1.16 nm², 104 atoms before the gas, 3×3 k-points and 540 eV", "whole_molecule": {"held_by": "2 bonds between its C and the face's Ti and 3 bonds between its O and the face's Ti", "shortest_distances_Å": {"its C to the face's Ti": 2.13, "its O to the face's Ti": 2.13}, "its_most_stretched_bond": "C–O, by 8%", "bader_charge_of_the_bound_molecule_e": -1.15, "binding_energy_eV": {"r²SCAN+rVV10": -1.53, "rev-vdW-DF2": -1.04, "optB88-vdW": -1.26, "spread": "0.49 eV (32%)"}, "vibrations": "calculated", "desorption": {"log10_prefactor_per_second_at_250_C": 19.3, "log10_rate_constant_per_second": {"r²SCAN+rVV10": [1.7, 7.4], "rev-vdW-DF2": [7.6, 9.9, 11.4], "optB88-vdW": [5.0, 7.8, 9.6]}}}, "fastest_reaction_by_r²SCAN+rVV10_at_250_C": {"equation": "Ru(tmm)(CO)₃ → Ru(tmm)(CO)₂* + CO*", "doubts": ["Some of these results are doubtful; see the notes after them."], "sort": "scission of its Ru–CO bond", "lengths_at_its_top_Å": {"Ru–C, parting": 2.74}, "bader_charge_of_the_gas's_atoms_at_its_end_e": -1.15, "barrier_eV": {"r²SCAN+rVV10": 0.76, "rev-vdW-DF2": 0.74, "optB88-vdW": 0.69, "spread": "0.07 eV (9%)"}, "top_eV": {"r²SCAN+rVV10": -0.77, "rev-vdW-DF2": -0.3, "optB88-vdW": -0.57, "spread": "0.47 eV (61%)"}, "reaction_energy_eV": {"r²SCAN+rVV10": -1.75, "rev-vdW-DF2": -1.32, "optB88-vdW": -1.57, "spread": "0.43 eV (25%)"}, "vibrations": "calculated", "log10_prefactor_per_second_at_250_C": 13.1, "notes_on_the_results": {"doubts": ["By r²SCAN+rVV10 at 250 °C its product mostly falls back, so its rate rests on the assumed further step, and would be higher if that is quicker, as when its parts move apart on the metal or one of them desorbs.", "Its reaction energy is that of a lower form of the product, to which no way was calculated."]}}, "other_reactions": [{"equation": "Ru(tmm)(CO)₃ → RuC₇H₆O₃*, with new covalent bonds", "r²SCAN+rVV10": {"reaction_energy_eV": -1.32}, "notes_on_the_results": {"doubts": ["At 250 °C its product mostly falls back."]}}, {"equation": "Ru(tmm)(CO)₃ → C₇H₅O₃Ru* + H*, by C–H scission, with the H going to the face's N", "r²SCAN+rVV10": {"top_eV": 0.39, "reaction_energy_eV": 0.11}, "notes_on_the_results": {"doubts": ["At 250 °C its product mostly falls back."]}}]}, "SiO₂": {"cell": "1.45 nm², 101 atoms before the gas, 1×1 k-points and 540 eV", "whole_molecule": {"held_by": "1 hydrogen bond between its O and the face's H", "shortest_distances_Å": {"its O to the face's H": 2.04}, "bader_charge_of_the_bound_molecule_e": 0.04, "binding_energy_eV": {"r²SCAN+rVV10": -0.86, "rev-vdW-DF2": -0.73, "optB88-vdW": -1.06, "HSE06-D3(BJ)": -0.93, "ωB97M-V": -0.89, "spread": "0.33 eV (38%)"}, "vibrations": "calculated", "desorption": {"log10_prefactor_per_second_at_250_C": 17.6, "log10_rate_constant_per_second": {"r²SCAN+rVV10": [8.8, 10.5, 11.6], "rev-vdW-DF2": [10.3, 11.7, 12.7], "optB88-vdW": [6.3, 8.5, 9.9], "HSE06-D3(BJ)": [7.9, 9.8, 11.0], "ωB97M-V": [8.4, 10.2, 11.4], "spread": [4.0, 3.2, 2.8]}}}, "fastest_reaction_by_r²SCAN+rVV10_at_250_C": {"equation": "O–H* + Ru(tmm)(CO)₃ → O–Ru(CO)₃(tmm·H)*", "doubts": ["Some of these results are doubtful; see the notes after them."], "sort": "addition of the face's O–H to its tmm ligand and its Ru", "lengths_at_its_top_Å": {"O–H, parting": 1.51, "H–C, forming": 1.3, "Ru–O, forming": 3.41}, "bader_charge_of_the_gas's_atoms_at_its_end_e": 0.73, "barrier_eV": {"r²SCAN+rVV10": 1.03, "rev-vdW-DF2": 0.96, "optB88-vdW": 0.96, "HSE06-D3(BJ)": 1.05, "ωB97M-V": 1.02, "spread": "0.09 eV (9%)"}, "top_eV": {"r²SCAN+rVV10": 0.17, "rev-vdW-DF2": 0.24, "optB88-vdW": -0.1, "HSE06-D3(BJ)": 0.12, "ωB97M-V": 0.13, "spread": "0.34 eV (200%)"}, "reaction_energy_eV": {"r²SCAN+rVV10": -1.23, "rev-vdW-DF2": -1.05, "optB88-vdW": -1.39, "HSE06-D3(BJ)": -1.19, "ωB97M-V": -1.33, "spread": "0.34 eV (28%)"}, "vibrations": "calculated", "log10_prefactor_per_second_at_250_C": 12.0, "notes_on_the_results": {"doubts": ["By r²SCAN+rVV10 at 250 °C its product mostly falls back, so its rate rests on the assumed further step, and would be higher if that is quicker.", "Its reaction energy is that of a lower form of the product, to which no way was calculated."]}}, "other_reactions": [{"equation": "Ru(tmm)(CO)₃ → Ru(tmm)(CO)₂* + CO", "doubts": ["Some of these results are doubtful; see the notes after them."], "r²SCAN+rVV10": {"reaction_energy_with_the_by_product_in_the_gas_eV": 0.93}, "notes_on_the_results": {"doubts": ["Its saddle is very loose, or another motion's."]}}]}}, "inhibitor_on_the_clean_surfaces": {"TiN(100)": {"cell": "1.16 nm², 104 atoms before the gas, 3×3 k-points and 510 eV", "whole_molecule": {"held_by": "1 bond between its S and the face's Ti", "shortest_distances_Å": {"its S to the face's Ti": 2.66}, "bader_charge_of_the_bound_molecule_e": -0.01, "binding_energy_eV": {"r²SCAN+rVV10": -0.8, "rev-vdW-DF2": -0.72, "optB88-vdW": -0.78, "spread": "0.08 eV (10%)"}, "vibrations": "calculated", "desorption": {"log10_prefactor_per_second_at_250_C": 16.1, "log10_rate_constant_per_second": {"r²SCAN+rVV10": [7.8, 9.4, 10.4], "rev-vdW-DF2": [8.8, 10.2, 11.1], "optB88-vdW": [8.0, 9.6, 10.6], "spread": [1.0, 0.8, 0.7]}}}, "fastest_reaction_by_r²SCAN+rVV10_at_250_C": {"equation": "MeSH → SMe* + H*, by S–H scission, with the H going to the face's N", "doubts": ["Some of these results are doubtful; see the notes after them."], "sort": "scission of its S–H bond at the face's N", "lengths_at_its_top_Å": {"S–H, parting": 1.54, "H–N, forming": 1.44}, "bader_charge_of_the_gas's_atoms_at_its_end_e": -0.24, "barrier_eV": {"r²SCAN+rVV10": 0.3, "rev-vdW-DF2": 0.33, "optB88-vdW": 0.37, "spread": "0.07 eV (23%)"}, "vibrations": "calculated and estimated", "log10_prefactor_per_second_at_250_C": 12.5, "notes_on_the_results": {"doubts": ["By r²SCAN+rVV10 at 250 °C its H could return within a second, so its rate holds only if that H is carried off."]}}, "other_reactions": [{"equation": "MeSH → SMe* + H*, by S–H scission, on the face's metal atoms"}, {"equation": "MeSH → CH₃S* + H*, by C–H scission, with the H going to the face's N", "notes_on_the_results": {"doubts": ["At 250 °C its product mostly falls back."]}}]}, "SiO₂": {"cell": "1.45 nm², 101 atoms before the gas, 1×1 k-points and 540 eV", "whole_molecule": {"held_by": "2 hydrogen bonds between its S and the face's H", "shortest_distances_Å": {"its S to the face's H": 2.36}, "bader_charge_of_the_bound_molecule_e": 0.07, "binding_energy_eV": {"r²SCAN+rVV10": -0.67, "rev-vdW-DF2": -0.67, "optB88-vdW": -0.79, "HSE06-D3(BJ)": -0.76, "ωB97M-V": -0.65, "spread": "0.14 eV (21%)"}, "vibrations": "calculated", "desorption": {"log10_prefactor_per_second_at_250_C": 15.5, "log10_rate_constant_per_second": {"r²SCAN+rVV10": [8.9, 10.2, 11.0], "rev-vdW-DF2": [8.9, 10.2, 11.1], "optB88-vdW": [7.5, 9.1, 10.1], "HSE06-D3(BJ)": [7.8, 9.3, 10.3], "ωB97M-V": [9.1, 10.4, 11.2], "spread": [1.6, 1.3, 1.1]}}}, "fastest_reaction_by_r²SCAN+rVV10_at_250_C": {"equation": "OH* + MeSH → SMe* + H₂O", "sort": "condensation of its S–H with the face's O–H group", "lengths_at_its_top_Å": {"S–H, parting": 1.8, "O–H, parting": 1.12, "Si–S, forming": 2.46, "H–O, forming": 1.06}, "barrier_eV": {"r²SCAN+rVV10": 1.75, "rev-vdW-DF2": 1.71, "optB88-vdW": 1.85, "HSE06-D3(BJ)": 1.87, "ωB97M-V": 2.0, "spread": "0.29 eV (17%)"}, "reaction_energy_with_the_by_product_in_the_gas_eV": {"r²SCAN+rVV10": 0.76, "rev-vdW-DF2": 0.68, "optB88-vdW": 0.66, "HSE06-D3(BJ)": 0.65, "ωB97M-V": 0.76, "spread": "0.11 eV (14%)"}, "desorption_barrier_of_the_by_product_eV": {"r²SCAN+rVV10": 0.44, "rev-vdW-DF2": 0.37, "optB88-vdW": 0.46, "HSE06-D3(BJ)": 0.38, "ωB97M-V": 0.41, "spread": "0.09 eV (20%)"}, "vibrations": "calculated", "log10_prefactor_per_second_at_250_C": 10.8}, "other_reactions": [{"equation": "MeSH → SMe* + H*, by S–H scission, opening one of the face's Si–O bonds", "notes_on_the_results": {"doubts": ["At 250 °C its product mostly falls back.", "A path with a saddle 0.29 eV lower was passed over, for its poorer product or its other stages."]}}]}}, "inhibitor_layers": {"TiN(100)": {"form": "a layer of CH₃S from MeSH, held by S–Ti bonds (MeSH → CH₃S* + ½ H₂)", "doubts": ["Some of these results are doubtful; see the notes after them."], "molecules_in_the_cell": 11, "molecules_per_nm2": 6.2, "height_Å": 4.0, "bonds_to_the_face": {"S–Ti": {"for_each_molecule": 1.9, "mean_Å": 2.56}}, "share_of_the_face_hidden_from_above": 0.94, "widest_opening_from_above_Å": 0.9, "widest_opening_with_one_missing_Å": 1.4, "energy_of_adding_the_first_eV": {"r²SCAN+rVV10": -1.33, "rev-vdW-DF2": -1.16, "optB88-vdW": -1.25, "spread": "0.17 eV (13%)"}, "loss_by_heat": {"equation": "CH₃S* → CH₃* + S*", "doubts": ["Some of these results are doubtful; see the notes after them."], "top_eV": {"r²SCAN+rVV10": 1.83, "rev-vdW-DF2": 1.8, "optB88-vdW": 1.75, "spread": "0.08 eV (4%)"}, "reaction_energy_eV": {"r²SCAN+rVV10": 0.93, "rev-vdW-DF2": 1.14, "optB88-vdW": 1.03, "spread": "0.21 eV (23%)"}, "vibrations": "calculated and estimated", "log10_rate_of_crossing_its_top_per_molecule_per_second": {"r²SCAN+rVV10": [-8.5, -4.5, -1.8], "rev-vdW-DF2": [-8.2, -4.3, -1.6], "optB88-vdW": [-7.6, -3.8, -1.2], "spread": [0.9, 0.7, 0.6]}, "notes_on_the_results": {"doubts": ["By r²SCAN+rVV10 at 250 °C its product mostly falls back, so its rate of crossing is an upper limit on its decomposing by this path.", "In CH₃S* → CH₃* + S* nothing was followed to the gas. Its products lie where the path ended, which may be far above their lowest places. So the molecule may decompose nearly as fast as it crosses that top."]}}, "loss_by_H₂": {"equation": "CH₃S* + H₂ → MeSH + H*", "doubts": ["Some of these results are doubtful; see the notes after them."], "top_eV": {"r²SCAN+rVV10": 0.83, "rev-vdW-DF2": 0.9, "optB88-vdW": 0.9, "spread": "0.07 eV (8%)"}, "note": "In r²SCAN+rVV10 its top is crossed far faster than this, and the rate is set by the escape of what leaves.", "reaction_energy_with_the_by_product_adsorbed_eV": {"r²SCAN+rVV10": 0.54, "rev-vdW-DF2": 0.65, "optB88-vdW": 0.6, "spread": "0.11 eV (20%)"}, "reaction_energy_with_the_by_product_in_the_gas_eV": {"r²SCAN+rVV10": 1.5, "rev-vdW-DF2": 1.53, "optB88-vdW": 1.6, "spread": "0.10 eV (7%)"}, "vibrations": "calculated", "log10_rate_per_molecule_per_second": {"r²SCAN+rVV10": [-9.5, -6.2, -3.9], "rev-vdW-DF2": [-9.8, -6.4, -4.2], "optB88-vdW": [-10.6, -7.0, -4.7], "spread": [1.1, 0.8, 0.8]}, "notes_on_the_results": {"doubts": ["The layer is crowded, in that its weakest molecule gains 0.7 eV less than a lone one in r²SCAN+rVV10. Any one molecule's loss can relieve that, so a fast loss may only thin the layer."]}}, "notes_on_the_results": {"doubts": ["The program warned of the cell with 1 molecule (density in vacuum).", "The program warned of the cell with 2 molecules (density in vacuum).", "The program warned of the cell with 4 molecules (density in vacuum).", "The program warned of the cell with 5 molecules (density in vacuum).", "The program warned of the cell with 6 molecules (density in vacuum).", "The program warned of the cell with 7 molecules (density in vacuum).", "The program warned of the cell with 9 molecules (density in vacuum).", "The program warned of the cell with 10 molecules (density in vacuum).", "The program warned of the cell with 11 molecules (density in vacuum).", "The program warned of the cell with 12 molecules (density in vacuum).", "The program warned of the layer with a hole (density in vacuum)."]}}, "SiO₂": {"no_layer": "No layer was built, since by r²SCAN+rVV10 the whole molecule leaves within a second even at 100 °C, and no reaction that was found would leave a lasting product within an hour at 1 kPa and up to 400 °C."}}, "precursor_on_a_layer_with_one_molecule_missing": {"TiN(100)": {"cell": "1.78 nm², with 210 atoms in the slab and its layer, 2×2 k-points and a cutoff of 540 eV", "not_searched": ["The clean face's reaction Ru(tmm)(CO)₃ → C₇H₅O₃Ru* + H*, by C–H scission, with the H going to the face's N wasn't searched here.", "The clean face's reaction Ru(tmm)(CO)₃ → RuC₇H₆O₃*, with new covalent bonds wasn't searched here."], "whole_molecule": {"held_by": "no bond or hydrogen bond, going by distances", "shortest_distances_Å": {"its O to the face's Ti": 2.53}, "height_of_its_Ru_above_the_undisturbed_layer's_highest_heavy_atom_Å": 2.1, "bader_charge_of_the_bound_molecule_e": -0.04, "binding_energy_eV": {"r²SCAN+rVV10": -0.35, "rev-vdW-DF2": -0.16, "optB88-vdW": -0.42, "spread": "0.26 eV (74%)"}, "vibrations": "estimated", "desorption": {"log10_rate_constant_per_second": {"r²SCAN+rVV10": ["at once", "at once", "at once"], "rev-vdW-DF2": ["at once", "at once", "at once"], "optB88-vdW": ["at once", "at once", "at once"]}}}, "fastest_reaction_by_r²SCAN+rVV10_at_250_C": {"equation": "[CH₃S]* + Ru(tmm)(CO)₃ → [CH₃S]Ru(tmm)(CO)₂* + CO, where the inhibitor's group is in square brackets", "doubts": ["Some of these results are doubtful; see the notes after them."], "sort": "an attack at a lone pair of the inhibitor's S", "lengths_at_its_top_Å": {"Ru–C, parting": 2.71, "Ru–S, forming": 3.2}, "barrier_eV": {"r²SCAN+rVV10": 1.85, "rev-vdW-DF2": 1.81, "optB88-vdW": 1.73, "spread": "0.12 eV (6%)"}, "top_eV": {"r²SCAN+rVV10": 1.5, "rev-vdW-DF2": 1.65, "optB88-vdW": 1.31, "spread": "0.34 eV (23%)"}, "reaction_energy_with_the_by_product_in_the_gas_eV": {"r²SCAN+rVV10": 1.24, "rev-vdW-DF2": 1.34, "optB88-vdW": 1.1, "spread": "0.24 eV (19%)"}, "desorption_barrier_of_the_by_product_eV": "The products lie under 0.1 eV higher apart than where the path ended, which may be a strained state.", "vibrations": "estimated", "log10_prefactor_per_second_at_250_C": 12.0, "notes_on_the_results": {"doubts": ["Its saddle wasn't followed down to the reactants and the products."]}}, "log10_rate_of_the_fastest_reaction_per_site_per_second": {"r²SCAN+rVV10": [-19.9, -16.4, -14.0], "rev-vdW-DF2": [-21.7, -17.9, -15.3], "optB88-vdW": [-17.7, -14.6, -12.5], "spread": [4.0, 3.3, 2.8]}, "other_reactions": [{"equation": "Ru(tmm)(CO)₃ → Ru(tmm)(CO)₂* + CO*", "doubts": ["Some of these results are doubtful; see the notes after them."], "r²SCAN+rVV10": {"reaction_energy_eV": 0.76}, "notes_on_the_results": {"doubts": ["Its saddle wasn't followed down to the reactants and the products.", "Other bonds changed too, or an inhibitor was pushed up, and the energies include that."]}}]}}, "comparison": {"about": "These are calculated steps on ideal slabs, and no forecast of whether or where a film grows, even where the methods agree. A rule that we built on such steps called 22 of 50 published cases of selective deposition rightly (44%), where always saying “no selectivity” gets 25. What follows comes from the same states as the rates above. The precursor's uptake is how often an empty site gains it for at least a second. Where the bound molecule stays that long, every collision is assumed to count, less any that a calculated saddle before that state turns back. Otherwise it's the collisions times the chance of its likeliest reaction that leaves its central atom there. It has a range where a product can fall back or carry that atom off, or where the whole molecule, if it ignored its neighbours, would fill most sites but leaves within a second, as the further step that uses that state up takes a second or no time. Where r²SCAN+rVV10 has a by-product leave within that second, its calculated exit is the further step, and gives no range. By our own criterion the inhibitor stays where a lone molecule takes the layer's form within 100 s at 100 Pa, and then can't return to the gas within a second. A form that loses an H to a metal, or an acidic one to a bare metallic nitride's N or a metal's adsorbed O (whose hop to the metal is assumed), stays instead unless it's over 0.2 eV uphill in free energy, with that H adsorbed or gone as H₂ at 0.1 Pa, and always where we lack the H's energy. The layer is then taken to be complete, unless heat removes one of its molecules, or takes one over the top of a scission on a metal (other than a β hydrogen's), within a second, which may only thin it, and the precursor then has no rate. Nor has it where a form that wouldn't last crosses such a top, or loses one of two fragments other than H, sooner than it returns to the gas. Otherwise, where no form stays the surface is taken to be clean, though a few molecules may still break there, and where only another form does, whose layer wasn't calculated, the precursor has no rate. A layer is full by our own cut-off on what a further molecule gains, and a missing molecule's site is as it was before the inhibitor came. Further bonds, cross-links and reactions of a molecule's leftover ligands are left out, and only a few sorts of loss were searched. A form that has given off a by-product is assumed not to return, though on a hydroxylated oxide it might, by taking a neighbouring OH's proton.", "the_inhibitor's_fate": {"TiN(100)": {"r²SCAN+rVV10": ["stays", "stays", "stays"], "rev-vdW-DF2": ["stays", "stays but may not fill its layer", "stays but may not fill its layer"], "optB88-vdW": ["stays", "stays", "stays"]}, "SiO₂": {"r²SCAN+rVV10": ["reacts too slowly to stay", "reacts too slowly to stay", "reacts too slowly to stay"], "rev-vdW-DF2": ["reacts too slowly to stay", "reacts too slowly to stay", "reacts too slowly to stay"], "optB88-vdW": ["reacts too slowly to stay", "reacts too slowly to stay", "reacts too slowly to stay"], "HSE06-D3(BJ)": ["reacts too slowly to stay", "reacts too slowly to stay", "reacts too slowly to stay"], "ωB97M-V": ["reacts too slowly to stay", "reacts too slowly to stay", "reacts too slowly to stay"]}}, "log10_of_the_precursor's_uptake_on_TiN(100)_over_that_on_SiO₂": {"without the inhibitor": {"r²SCAN+rVV10": [7.6, "6.8 to 8.0", "3.2 to 9.5"], "rev-vdW-DF2": ["5.3 to 7.1", "2.6 to 7.3", "0.3 to 8.0"], "optB88-vdW": [4.2, "1.8 to 5.7", "-0.4 to 6.8"], "spread": [3.4, 5.0, 3.6]}}, "at_250_C": {"the inhibitor": "By r²SCAN+rVV10, on TiN(100) the inhibitor stays, and on SiO₂ it reacts too slowly to stay. On TiN(100) the layer's form lasts only if the H that it loses is carried off.", "without the inhibitor": "By r²SCAN+rVV10, on TiN(100) the precursor is taken up by reacting (Ru(tmm)(CO)₃ → Ru(tmm)(CO)₂* + CO*), at about 10^3 s⁻¹, or at about 10^4 s⁻¹ if the product of another path (Ru(tmm)(CO)₃ → RuC₇H₆O₃*, with new covalent bonds), which can fall back, is used up at once. On SiO₂ the precursor is taken up by reacting (O–H* + Ru(tmm)(CO)₃ → O–Ru(CO)₃(tmm·H)*), at about 10^-4 s⁻¹. Its calculated uptake is at least tenfold faster on TiN(100) by all 3 methods."}}, "run_times": {"about": "Measured hours of all the calculations that this pair draws on, most of which other records share. A card is a GPU.", "programs": ["dft", "dft", "PET-MAD-S 1.6.0", "dft-python", "simple-dftd3 1.7"], "r²SCAN+rVV10": {"core_hours": 1524.74}, "rev-vdW-DF2": {"core_hours": 220.55}, "optB88-vdW": {"core_hours": 219.05}, "HSE06-D3(BJ)": {"core_hours": 2.08, "card_hours": 0.09}, "ωB97M-V": {"core_hours": 6.81, "card_hours": 0.2}, "searches, and other runs": {"core_hours": 760.18, "card_hours": 0.27}}}